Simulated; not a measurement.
{"formula": "SrSO4", "space_group": "Pnma", "property": "the electronic permittivity and Born charges in a chosen functional, on the same structure", "method": {"name": "the electrons' response, starting from the crystal as relaxed in r²SCAN", "program": "our DFT code", "settings": {"functional": "hse06"}, "run_in": "HSE06", "as_run": ["Our DFT code calculated the response to a field by perturbation theory in HSE06, on the structure from r²SCAN."], "by_quantity": ["birefringence: HSE06, on the structure from r²SCAN, of the electrons alone, at long wavelengths; in size", "electronic permittivity: HSE06, on the structure from r²SCAN", "refractive index: HSE06, on the structure from r²SCAN, of the electrons alone, at long wavelengths"], "in_general": "Perturbation theory in the chosen functional, with no U, gives the electrons' response to a uniform field, with local fields and exchange and correlation. The structure and magnetic order stay the ground state's, so a difference between functionals is the electrons' alone. Against about 20 crystals' measurements, the mean permittivity in PBEsol was typically 10% high, in r²SCAN 4% high and in HSE06 2% off, more at narrow gaps. Our DFT code, or in a repeat VASP, gives the permittivity and the Born charges, and our own scripts impose the crystal's symmetry and the charges' sum rule, and take square roots for the indices."}, "notes": ["Our DFT code calculated the response to a field by perturbation theory in HSE06, on the structure from r²SCAN."], "values": {"electronic_permittivity_in_HSE06": 2.62, "refractive_index_in_HSE06": 1.619, "birefringence_in_HSE06": 0.011}, "structure": {"cell": {"a": 8.361, "b": 5.353, "c": 6.884}, "sites": [["Sr", "4c", 0.1838, 0.25, 0.1572], ["S", "4c", 0.0629, 0.25, 0.6842], ["O", "4c", 0.1952, 0.25, 0.5421], ["O", "4c", 0.4057, 0.25, 0.9095], ["O", "8d", 0.0781, 0.0249, 0.8104]], "relaxed_in": "r²SCAN", "starting_structure": "a measured one from the Crystallography Open Database"}, "notes_on_the_results": {"notes": ["Electronic permittivity ε∞, with the ions held: 2.64 along a, 2.61 along b and 2.61 along c, with a mean of 2.62. Well below the gap and above the vibrations, the mean gives a refractive index of 1.619, and the birefringence is 0.011.", "Born charges in e, as means over directions: Sr +2.63 (principal values +2.44, +2.54 and +2.91), S +3.49, O1 −1.50 (principal values −2.18, −1.18 and −1.12), O2 −1.50 (principal values −2.43, −1.05 and −1.00), O3 −1.57 (principal values −2.25, −1.26 and −1.18)."]}, "run_times": {"this_calculation": ["Our DFT code, HSE06 single point (24 atoms, 12 k-points): 31 s on 16 vCPUs (Intel Xeon).", "Our DFT code, HSE06 DFPT permittivity and Born charges with their ground state (24 atoms, 12 k-points): 6.6 min on 16 vCPUs (AMD EPYC).", "Together these used 1.9 vCPU-hours."]}}